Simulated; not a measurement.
{"formula": "YScRu4", "space_group": "F-43m", "property": "plasma frequency and Fermi velocity", "method": {"name": "r²SCAN", "program": "The DFT code and BoltzTraP2 26.3.1", "known_error": "In our tests on 28 metals, its plasma frequencies missed the measured ones by 13% in the median and were mostly too high, most of all in the magnets Fe and FeSn, at 1.7 and 2.6 times the measured."}, "notes": ["BoltzTraP2 interpolated the bands from 455 irreducible k-points. The sums over the Fermi surface are at 300 K, without spin–orbit coupling. The plasma frequency is Drude's, unscreened. All electrons are taken to have one mean free path λ, which isn't calculated. Correlations that make electrons heavier are left out.", "These are the figures of the magnetic order that is given, and can change much with that order."], "caution": "The crystal's structure or ground state is in some doubt; see the notes after the results.", "structure": {"cell": {"a": 7.407}, "sites": [["Y", "4a", 0, 0, 0], ["Sc", "4c", 0.25, 0.25, 0.25], ["Ru", "16e", 0.6246, 0.6246, 0.6246]], "relaxed_in": "r²SCAN", "starting_structure": "a calculated one from the Alexandria database"}, "values": {"plasma_frequency_eV": 4.06, "rms_fermi_velocity_1e5_m_per_s": 3.69, "resistivity_times_mean_free_path_1e-16_ohm_m2": 12.3, "spin_polarisation_of_current_percent": -26}, "ground_state": {"method": "r²SCAN", "program": "dft", "energy_above_hull_meV_per_atom": 48, "magnetic_order": "ferromagnetic", "kind_of_order_is_decided_in_this_method": false}, "notes_on_the_results": {"notes": ["The mean plasma frequency is 2.48 eV for the majority spin and 3.22 eV for the minority spin, which add in squares. In these sums the two spins have 0.20 and 0.58 states per eV and atom, with root-mean-square velocities of 4.47 and 3.39 × 10⁵ m/s. With one relaxation time, the current's spin polarisation is 26%, in favour of the minority spin.", "The remaining notes are on the crystal's structure and ground state.", "The magnetic order is undecided, since the lowest states are too close to rank with confidence. DFT often gives a metal weak moments that the real one lacks, so this one's may not be real."]}, "run_times": {"this_property": ["r²SCAN single point with band energies, 2 runs (6 atoms, 1,024 k-points, spin-polarised): 23 s (bands at 35 k-points) and 28 s (bands at 73 k-points) on 4 vCPUs (AMD EPYC).", "r²SCAN single point with band energies, 5 runs (6 atoms, 1,024 k-points, spin-polarised): from 14 s (bands at 195 k-points) to 28 s (bands at 455 k-points) on 16 vCPUs (AMD EPYC), summing to 1.8 min.", "BoltzTraP2, band interpolation and Boltzmann transport, 4 runs (6 atoms, 24 bands): from 10 s (35 irreducible k-points) to 18 s (455 irreducible k-points) on 4 vCPUs (Intel Xeon), summing to 52 s.", "Together these used 36 vCPU-minutes."]}}